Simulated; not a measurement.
{"formula": "Nd6IrO12", "space_group": "R-3", "property": "magnetic ordering temperature, exchange couplings and magnons", "method": {"name": "r²SCAN fit to collinear orders' energies, with a classical Monte Carlo", "program": "Our DFT code and UppASD 6.0.2", "known_error": "On insulators in our tests, it came within a quarter of the measured ordering temperature for 8 of 17, and was mostly too high."}, "notes": ["These values belong to the calculated collinear order, which may well not be the real one, and another order would have others.", "The couplings are from the energies of collinear orders, with the relaxed crystal held. 6 runs were made, in cells of up to 38 atoms. The k-meshes have 18 to 27 points.", "The Curie–Weiss temperature is much rougher than an ordering temperature, and can have the wrong sign where couplings compete.", "With the same couplings, quantum spins S would have mean-field and Curie–Weiss temperatures (S + 1)/S times as large as these classical ones.", "The values leave out spin–orbit coupling.", "The remaining notes are on the crystal's structure and ground state.", "Nd is calculated as trivalent, with its 4f electrons held in the core, so their moment and levels are left out. Its PAW file is pslibrary's, regenerated with an added f projector that was set by agreement with VASP.", "With spin–orbit coupling a gap in r²SCAN is usually too narrow, so it needn't be nearer the real one than the gap without.", "The ground state's values with spin–orbit coupling are our DFT code's without it, plus the changes that VASP finds in r²SCAN, since our DFT code can't add it with our PAW files that hold 4f electrons in the core.", "The magnetic orders were compared without spin–orbit coupling, which is strong on Ir, and can change which is lowest.", "r²SCAN can choose the wrong magnetic order, or give one to a crystal that really has none."], "caution": "Some of these results are doubtful; see the notes after them.", "structure": {"cell": {"a": 10.141, "c": 9.726}, "sites": [["Nd", "18f", 0.0468, 0.257, 0.6455], ["Ir", "3a", 0, 0, 0], ["O", "18f", 0.0373, 0.2264, 0.4038], ["O", "18f", 0.0425, 0.1804, 0.8926]], "relaxed_in": "r²SCAN", "starting_structure": "a calculated one from the Alexandria database"}, "values": {"neel_temperature_without_4f_moments_K": null}, "ground_state": {"method": "r²SCAN", "program": "our DFT code", "energy_above_hull_meV_per_atom": 0, "magnetic_order_without_4f_moments": "antiferromagnetic"}, "notes_on_the_results": {"notes": ["The fit is too poor for any of the figures below to be given as a value. Such a misfit comes from couplings of more than two spins, from orbitals that are filled differently in different orders, or from longer couplings than could be fitted.", "They are fitted to E = −Σ J e·e over pairs of unit vectors, so a positive J favours parallel spins. There are 2 couplings, out to 8.7 Å, which take in those of longer bonds. The fit misses the energies by 0.27 meV per spin, where those energies span 1.5 meV per spin. The spins are Ir 3.0 μB, by the orders' net moments. The 4f spins of Nd are left out, since those electrons are held in the core. So these results are for the other spins alone. In the real crystal the 4f spins couple to those, which can change the order, its temperature and its magnons, most where the other spins' own couplings are weak.", "The chief couplings in meV, each with the first atom's number of such neighbours and how their spins lie: Ir–Ir −0.15 (6 at 6.69 Å, 33% opposed), −0.23 (6 at 8.74 Å, 67% opposed).", "All of one atom's couplings add up to: Ir +0.16 meV. In such a sum each counts as positive where it favours this order. In the model, parallel spins lie 1.2 meV per spin above this order, with the structure held.", "Cooled in UppASD, the model ends in a spiral or canted state, 0.66 meV per spin below this order. That gain is 89.4% of the cooled state's energy. In that state the Ir–Ir pairs at 6.69 Å that are parallel in this order have a mean cosine of −0.14, and the Ir–Ir pairs at 8.74 Å that are parallel in this order have a mean cosine of −0.96.", "In a classical Monte Carlo (UppASD) the cooled state orders at 3.9 K, against 5.5 K in mean field. That state isn't the collinear order that was calculated. The order's stiffness depends on distant couplings, which stand in for all longer ones, so the Monte Carlo's figure is rough. The Curie–Weiss temperature is −9.0 K for these classical spins.", "The remaining notes are on the crystal's structure and ground state.", "The ground state's band edges weren't searched for again with spin–orbit coupling, so its gap with that may be too wide.", "Without a U, the gap in r²SCAN of a compound with moments on an open d shell can be several times too narrow."]}, "run_times": {"this_property": ["Our DFT code, r²SCAN single point, 6 runs (38 atoms, spin-polarised): from 9 s (3×3×3 k-mesh) to 19 s (18 k-points) on 16 vCPUs, summing to 85 s.", "UppASD, classical Heisenberg Monte Carlo temperature scan with the model's ground state (2 spins and 12 couplings per cell, supercells of some thousands of spins): 79 s on 16 vCPUs (AMD EPYC).", "Together these used 44 vCPU-minutes."]}}